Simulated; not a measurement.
{"formula": "Li3Tl3CdBr8", "space_group": "R-3m", "property": "orbital make-up of the electronic states", "method": {"name": "r²SCAN+rVV10, with Löwdin's projections of the states", "program": "our DFT code", "known_error": "In our tests on 61 crystals, our DFT code and VASP agreed within 0.05 eV on a centre and 1 point on a share nine times in ten, but another choice of orbitals often changes a share by 10 to 60% of itself, and typically moves a centre by 0.1 eV, or by 0.3 for an early metal's d and 0.7 for a metal's p."}, "notes": ["Our DFT code projects the states on free atoms' orbitals, made orthogonal by Löwdin's method, and our own script averages over energy, so counts and shares are approximate.", "A shell's centre is the mean energy of the middle 80% of its filled states, over all its element's atoms, and its marks are the means around their 10% and 90% points. Its count includes its share of the bonds, so a formally empty shell has one too.", "In our tests against measurement (in arXiv:1505.05245 and arXiv:2007.11150), r²SCAN put the d states of Zn and Cd 1.6 to 3.2 eV too high.", "Energies are from the valence-band top, and states are counted down to −17 eV. A shell may have gaps between its marks, so its centre is a mean and needn't be a level. Weight in a distant band can pull a mark far out, and the centre too.", "The shares of the highest filled and the lowest empty state are means over any states that are degenerate with them. Those within 0.3 eV can differ, since a flatter band nearby can outweigh that state.", "The rest of the states lies in shells that aren't named, such as most elements' outer s, or in no orbital, as between the atoms. Most metals' empty p shells aren't projected on, so their neighbours' counts and shares take in part of that weight.", "These states are calculated without spin–orbit coupling, which would split Br 4p and Tl 6p.", "The remaining notes are on the crystal's structure and ground state.", "Without spin–orbit coupling, the gap in r²SCAN+rVV10 of a halide of Tl or Pb is typically about 10% too narrow.", "With spin–orbit coupling a gap in r²SCAN+rVV10 is usually too narrow, so it needn't be nearer the real one than the gap without."], "structure": {"cell": {"a": 8.032, "c": 22.887}, "sites": [["Li", "9d", 0.5, 0, 0.5], ["Tl", "9e", 0.5, 0, 0], ["Cd", "3b", 0, 0, 0.5], ["Br", "6c", 0, 0, 0.2319], ["Br", "18h", 0.1648, 0.8352, 0.1004]], "relaxed_in": "r²SCAN+rVV10", "starting_structure": "a calculated one from the Alexandria database"}, "values": {"filled_shells": {"Tl 6s": {"electrons_per_atom": 1.9, "centre_eV": -3.84, "lower_mark_eV": -5.3, "upper_mark_eV": -0.6}, "Tl 6p": {"electrons_per_atom": 0.8, "centre_eV": null, "lower_mark_eV": null, "upper_mark_eV": -1.6}, "Cd 4d": {"electrons_per_atom": 10.0, "centre_eV": -7.69, "lower_mark_eV": -7.8, "upper_mark_eV": -7.6}, "Br 4p": {"electrons_per_atom": 5.6, "centre_eV": -1.97, "lower_mark_eV": -3.6, "upper_mark_eV": -0.9}}, "shares_within_0.3_eV_of_the_valence_band_top_percent": {"Br 4p": 76, "Tl 6s": 22, "the rest": 1}, "shares_within_0.3_eV_of_the_conduction_band_bottom_percent": {"Tl 6p": 74, "Br 4p": 16, "Tl 6s": 1, "the rest": 9}, "shares_of_the_highest_filled_state_percent": {"Br 4p": 78, "Tl 6s": 22, "the rest": 1}, "shares_of_the_lowest_empty_state_percent": {"Tl 6p": 76, "Br 4p": 15, "the rest": 9}}, "ground_state": {"method": "r²SCAN+rVV10", "program": "our DFT code", "energy_above_hull_meV_per_atom": 44, "magnetic_order": "none"}, "notes_on_the_results": {"notes": ["Part of Tl 6p lies far down, among the s bands, which pull its lower mark down to −14.2 eV, and can pull its centre too, which comes out at −4.56 eV, so neither is given as a value."]}, "run_times": {"this_property": ["Our DFT code, r²SCAN+rVV10 single point with density of states (15 atoms, 4×4×4 k-mesh, 9×9×9 k-mesh for the density of states): 86 s on 16 vCPUs (Intel Xeon)."]}}